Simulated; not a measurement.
{"series": "Binding of C₁₀H₈N₂, to give M(II) with 1 × 2,2′-bipyridine, at a net charge of +2", "what_changes": "the element M", "about": "These values are gathered from the members' own records, and the series may have further members that aren't given here. A pair of members is compared in the methods that have both. The methods disagree on it if two put it in opposite orders, each by more than any stated margin, and it's otherwise too close to tell if one is within that margin. Signs are counted likewise. A percentage is null where the mean size is within the margin. Agreement between methods doesn't show that they're right.", "quantities": [{"quantity": "log₁₀ K of binding, with 12 outer waters", "methods_and_checks": ["Single points in def2-TZVPD and SMD water, with any CCSD(T) in a local approximation (DLPNO) and near its basis limit, on B3LYP-D4's structures and vibrations of the lowest forms that a learned potential proposed, at 25 °C. Any CCSD(T) has ωB97M-V's outer waters. All methods share their arrangements, which scatter by about 6 kJ/mol a solute, so small differences between members may be chance. Against 553 binding constants that were measured, or follow from measured constants, ωB97M-V's values with 12 outer waters were 2.5 powers of ten off on average (50% of their mean size), with a mean error of +1.8. The other methods' average misses were: PBE0-D3(BJ) 3.3, r²SCAN-D4 2.9, CCSD(T) 2.5 (on 131). Between like-charged cases that differ only in the ion or the ligand, the 2741 changes were off by 67% of their measured mean size, and 92% of the 1754 of a power of ten or more had the right sign. Within one oxidation state, the 2708 changes were off by 67% of their measured mean size, and 92% of the 1736 of a power of ten or more had the right sign. The check of ωB97M-V, whose marks were 2 powers of ten, 50% and 85%, was missed."], "members": [{"member": "Co", "note": "[Co(H₂O)₆]²⁺ + C₁₀H₈N₂ ⇌ [Co(C₁₀H₈N₂)(H₂O)₄]²⁺ + 2 H₂O.", "ωB97M-V": 10.7, "PBE0-D3(BJ)": 12.6, "r²SCAN-D4": 11.8}, {"member": "Ni", "note": "[Ni(H₂O)₆]²⁺ + C₁₀H₈N₂ ⇌ [Ni(C₁₀H₈N₂)(H₂O)₄]²⁺ + 2 H₂O.", "ωB97M-V": 9.6, "PBE0-D3(BJ)": 12.3, "r²SCAN-D4": 11.2}, {"member": "Cu", "note": "[Cu(H₂O)₆]²⁺ + C₁₀H₈N₂ ⇌ [Cu(C₁₀H₈N₂)(H₂O)₄]²⁺ + 2 H₂O.", "ωB97M-V": 12.8, "PBE0-D3(BJ)": 15.1, "r²SCAN-D4": 14.2}, {"member": "Zn", "note": "[Zn(H₂O)₆]²⁺ + C₁₀H₈N₂ ⇌ [Zn(C₁₀H₈N₂)(H₂O)₄]²⁺ + 2 H₂O.", "ωB97M-V": 8.5, "PBE0-D3(BJ)": 9.8, "r²SCAN-D4": 8.2}], "agreement": {"margin": 0.5, "all methods": {"on_each_member's_sign": {"agree": 4, "disagree": 0}, "on_each_pair's_order": {"agree": 5, "disagree": 0, "too_close_to_tell": 1}}, "PBE0-D3(BJ) against ωB97M-V": {"on_each_member's_sign": {"agree": 4, "disagree": 0}, "on_each_pair's_order": {"agree": 5, "disagree": 0, "too_close_to_tell": 1}, "mean_difference": 2.05, "mean_absolute_difference_as_percent_of_the_mean_size": 19.7, "mean_absolute_difference_in_changes_between_members_as_percent_of_their_mean_size": 32.9}, "r²SCAN-D4 against ωB97M-V": {"on_each_member's_sign": {"agree": 4, "disagree": 0}, "on_each_pair's_order": {"agree": 6, "disagree": 0}, "mean_difference": 0.95, "mean_absolute_difference_as_percent_of_the_mean_size": 10.6, "mean_absolute_difference_in_changes_between_members_as_percent_of_their_mean_size": 42.9}}}, {"quantity": "log₁₀ K of binding, with no outer waters", "methods_and_checks": ["Single points in def2-TZVPD and SMD water, with any CCSD(T) in a local approximation (DLPNO) and near its basis limit, on B3LYP-D4's structures and vibrations of the lowest forms that a learned potential proposed, at 25 °C. Each species' form was chosen by ωB97M-V, allowing for outer waters, and so needn't be its lowest without them, or in another method. Against 553 binding constants that were measured, or follow from measured constants, ωB97M-V's values with no outer waters were 9.3 powers of ten off on average (185% of their mean size), with a mean error of +9.3. The other methods' average misses were: PBE0-D3(BJ) 10.0, r²SCAN-D4 10.1, LC-ωPBE-D3(BJ) 10.4, CCSD(T) 9.1 (on 188). Between like-charged cases that differ only in the ion or the ligand, the 2741 changes were off by 121% of their measured mean size, and 93% of the 1754 of a power of ten or more had the right sign. Within one oxidation state, the 2708 changes were off by 120% of their measured mean size, and 93% of the 1736 of a power of ten or more had the right sign. The check of ωB97M-V, whose marks were 2 powers of ten, 50% and 85%, was missed."], "members": [{"member": "Co", "note": "[Co(H₂O)₆]²⁺ + C₁₀H₈N₂ ⇌ [Co(C₁₀H₈N₂)(H₂O)₄]²⁺ + 2 H₂O.", "ωB97M-V": 9.9, "PBE0-D3(BJ)": 11.6, "r²SCAN-D4": 11.5, "LC-ωPBE-D3(BJ)": 12.7}, {"member": "Ni", "note": "[Ni(H₂O)₆]²⁺ + C₁₀H₈N₂ ⇌ [Ni(C₁₀H₈N₂)(H₂O)₄]²⁺ + 2 H₂O.", "ωB97M-V": 12.5, "PBE0-D3(BJ)": 14.1, "r²SCAN-D4": 14.2, "LC-ωPBE-D3(BJ)": 15.5}, {"member": "Cu", "note": "[Cu(H₂O)₆]²⁺ + C₁₀H₈N₂ ⇌ [Cu(C₁₀H₈N₂)(H₂O)₄]²⁺ + 2 H₂O.", "ωB97M-V": 15.4, "PBE0-D3(BJ)": 17.6, "r²SCAN-D4": 17.8, "LC-ωPBE-D3(BJ)": 19.2}, {"member": "Zn", "note": "[Zn(H₂O)₆]²⁺ + C₁₀H₈N₂ ⇌ [Zn(C₁₀H₈N₂)(H₂O)₄]²⁺ + 2 H₂O.", "ωB97M-V": 9.6, "PBE0-D3(BJ)": 11.0, "r²SCAN-D4": 9.9, "LC-ωPBE-D3(BJ)": 12.0}], "agreement": {"margin": 0.5, "all methods": {"on_each_member's_sign": {"agree": 4, "disagree": 0}, "on_each_pair's_order": {"agree": 5, "disagree": 0, "too_close_to_tell": 1}}, "PBE0-D3(BJ) against ωB97M-V": {"on_each_member's_sign": {"agree": 4, "disagree": 0}, "on_each_pair's_order": {"agree": 5, "disagree": 0, "too_close_to_tell": 1}, "mean_difference": 1.73, "mean_absolute_difference_as_percent_of_the_mean_size": 14.6, "mean_absolute_difference_in_changes_between_members_as_percent_of_their_mean_size": 12.5}, "r²SCAN-D4 against ωB97M-V": {"on_each_member's_sign": {"agree": 4, "disagree": 0}, "on_each_pair's_order": {"agree": 5, "disagree": 0, "too_close_to_tell": 1}, "mean_difference": 1.5, "mean_absolute_difference_as_percent_of_the_mean_size": 12.7, "mean_absolute_difference_in_changes_between_members_as_percent_of_their_mean_size": 32.0}, "LC-ωPBE-D3(BJ) against ωB97M-V": {"on_each_member's_sign": {"agree": 4, "disagree": 0}, "on_each_pair's_order": {"agree": 5, "disagree": 0, "too_close_to_tell": 1}, "mean_difference": 3.0, "mean_absolute_difference_as_percent_of_the_mean_size": 25.3, "mean_absolute_difference_in_changes_between_members_as_percent_of_their_mean_size": 22.0}}}, {"quantity": "the product's shortest bond from the centre to that ligand, in Å", "methods_and_checks": ["B3LYP-D4 in C-PCM water, with no outer waters. Each species' form was chosen by ωB97M-V, allowing for outer waters, and so needn't be its lowest without them, or in another method."], "members": [{"member": "Co", "note": "In [Co(C₁₀H₈N₂)(H₂O)₄]²⁺.", "B3LYP-D4": 2.101}, {"member": "Ni", "note": "In [Ni(C₁₀H₈N₂)(H₂O)₄]²⁺.", "B3LYP-D4": 2.054}, {"member": "Cu", "note": "In [Cu(C₁₀H₈N₂)(H₂O)₄]²⁺.", "B3LYP-D4": 2.006}, {"member": "Zn", "note": "In [Zn(C₁₀H₈N₂)(H₂O)₄]²⁺.", "B3LYP-D4": 2.105}]}]}